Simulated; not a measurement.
{"formula": "C3H7NO2S", "space_group": "P2_1/c", "property": "orbital make-up of the electronic states", "method": {"name": "r²SCAN+rVV10, with Löwdin's projections of the states", "program": "our DFT code", "known_error": "In our tests on 61 crystals, our DFT code and VASP agreed within 0.05 eV on a centre and 1 point on a share nine times in ten, but another choice of orbitals often changes a share by 10 to 60% of itself, and typically moves a centre by 0.1 eV, or by 0.3 for an early metal's d and 0.7 for a metal's p."}, "notes": ["Our DFT code projects the states on free atoms' orbitals, made orthogonal by Löwdin's method, and our own script averages over energy, so counts and shares are approximate.", "A shell's centre is the mean energy of the middle 80% of its filled states, over all its element's atoms, and its marks are the means around their 10% and 90% points. Its count includes its share of the bonds, so a formally empty shell has one too.", "What a shell has below the lowest energy that is counted, as in the 2s bands of N, O and F, is left out, so its count can be short.", "Energies are from the valence-band top, and states are counted down to −12 eV. A shell may have gaps between its marks, so its centre is a mean and needn't be a level. Weight in a distant band can pull a mark far out, and the centre too.", "The shares of the highest filled and the lowest empty state are means over any states that are degenerate with them. Those within 0.3 eV can differ, since a flatter band nearby can outweigh that state.", "The rest of the states lies in shells that aren't named, such as most elements' outer s, or in no orbital, as between the atoms.", "The remaining notes are on the crystal's structure and ground state.", "In a crystal of molecules, the gap in r²SCAN+rVV10 was typically 35 to 45% narrower than by G₀W₀ in our tests."], "values": {"filled_shells": {"C 2p": {"electrons_per_atom": 2.4, "centre_eV": -5.24, "lower_mark_eV": -8.8, "upper_mark_eV": -2.4}, "H 1s": {"electrons_per_atom": 0.6, "centre_eV": -5.99, "lower_mark_eV": -9.6, "upper_mark_eV": -2.7}, "O 2p": {"electrons_per_atom": 4.7, "centre_eV": -2.69, "lower_mark_eV": -6.7, "upper_mark_eV": -0.5}, "N 2p": {"electrons_per_atom": 3.9, "centre_eV": -6.78, "lower_mark_eV": -8.9, "upper_mark_eV": -3.3}, "S 3p": {"electrons_per_atom": 4.3, "centre_eV": -2.16, "lower_mark_eV": -5.6, "upper_mark_eV": -0.1}}, "shares_within_0.3_eV_of_the_valence_band_top_percent": {"S 3p": 84, "O 2p": 6, "H 1s": 5, "C 2p": 3, "N 2p": 1, "the rest": 1}, "shares_within_0.3_eV_of_the_conduction_band_bottom_percent": {"S 3p": 29, "H 1s": 22, "C 2p": 16, "O 2p": 6, "N 2p": 1, "the rest": 25}, "shares_of_the_highest_filled_state_percent": {"S 3p": 88, "O 2p": 4, "H 1s": 4, "C 2p": 2, "N 2p": 1, "the rest": 1}, "shares_of_the_lowest_empty_state_percent": {"S 3p": 31, "H 1s": 27, "C 2p": 11, "O 2p": 4, "N 2p": 1, "the rest": 26}}, "structure": {"cell": {"a": 12.453, "b": 4.635, "c": 9.764, "beta": 107.94}, "sites": [["C", "4e", 0.1413, 0.1336, 0.2268], ["C", "4e", 0.1984, 0.5493, 0.8604], ["C", "4e", 0.3096, 0.0965, 0.4391], ["H", "4e", 0.0399, 0.5951, 0.8848], ["H", "4e", 0.1263, 0.1354, 0.5057], ["H", "4e", 0.1438, 0.729, 0.0251], ["H", "4e", 0.2105, 0.732, 0.3272], ["H", "4e", 0.2936, 0.3126, 0.4724], ["H", "4e", 0.3607, 0.1116, 0.3667], ["H", "4e", 0.4698, 0.4058, 0.147], ["O", "4e", 0.0858, 0.153, 0.745], ["O", "4e", 0.1582, 0.0621, 0.1107], ["N", "4e", 0.1225, 0.5609, 0.9513], ["S", "4e", 0.3876, 0.6038, 0.1008]], "relaxed_in": "r²SCAN+rVV10", "starting_structure": "a measured one from the Crystallography Open Database"}, "ground_state": {"method": "r²SCAN+rVV10", "program": "our DFT code", "energy_above_hull_meV_per_atom": 124, "magnetic_order": "none"}, "run_times": {"this_property": ["Our DFT code, r²SCAN+rVV10 single point with density of states (56 atoms, 54 k-points, 360-point k-mesh for the density of states): 38 s on 16 vCPUs (AMD EPYC)."]}}